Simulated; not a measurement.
{"formula": "Ba2Co2PaO6", "space_group": "R-3m", "property": "band gap", "method": {"name": "HSE06, without phonons or spin–orbit coupling, but for the values that name the coupling", "program": "dft", "known_error": "In our tests on 44 magnetic insulators of 3d metals, HSE06 missed the measured gap, mostly an edge of absorption, by 0.7 eV on average, and was usually too wide."}, "notes": ["Whether the gap is direct is judged in the zone of the magnetic cell, which is twice as large as the crystal's primitive cell and folds its bands.", "Excitations within a partly filled d shell can absorb light far below this gap.", "That is with the moments along c, and is only an estimate, since a magnet's band edges may be other states in the two methods.", "The remaining notes are on the crystal's structure and ground state.", "Few compounds of Pa have been made, so a missing competing phase is likelier than usual.", "r²SCAN+U can choose the wrong magnetic order, or give one to a crystal that really has none."], "caution": "The crystal's structure or ground state is in some doubt; see the notes after the results.", "values": {"band_gap_eV": 3.17, "gap_type": "indirect", "least_direct_gap_eV": 3.22, "band_gap_with_spin_orbit_eV": 3.16, "sizes_of_the_largest_moments_within_atomic_spheres_μB": {"Co": 2.17}}, "structure": {"cell": {"a": 6.154, "c": 16.856}, "sites": [["Ba", "6c", 0, 0, 0.2178], ["Co", "6c", 0, 0, 0.4309], ["Pa", "3a", 0, 0, 0], ["O", "18h", 0.1559, 0.8441, 0.0829]], "relaxed_in": "r²SCAN+U (U = 2.3 eV on Co)", "starting_structure": "a calculated one from the Alexandria database"}, "ground_state": {"method": "r²SCAN+U", "program": "dft", "energy_above_hull_meV_per_atom": 159, "band_gap_eV": 2.22, "band_gap_with_spin_orbit_eV": 2.2, "magnetic_order": "antiferromagnetic"}, "notes_on_the_results": {"notes": ["The gap with spin–orbit coupling is HSE06's, less the 0.01 eV that the coupling takes from the gap in r²SCAN+U on this structure.", "The remaining notes are on the crystal's structure and ground state.", "The lowest calculated mixture of competing phases rests on the fitted energy of Co, with which that metal's compounds are usually off by 0.1 eV for each of its atoms, and seldom by over 0.3. Alloys and other metal-rich compounds of Co are left out in r²SCAN+U, and one of them might lower the mixture."]}, "run_times": {"this_property": ["HSE06 single point with band energies (22 atoms, 25 k-points, bands at 4 k-points, spin-polarised): 6.4 min on 16 vCPUs (Intel Xeon)."]}}